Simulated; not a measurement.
{"title": "HBr splitting its H–Br bond, from starts over Hf and O, on amorphous HfO₂ with 6.7 OH per nm²", "sort": "an etchant's dissociation", "process": "chemical etching, by neutral molecules or atoms in a vacuum, with no ions, light or solvent", "equation": "the surface + HBr(g) → Br (held as an anion, with a Bader charge of -0.7, near the surface but with no covalent bond to it) + H (on 1 O)", "notation": "A star marks an atom that is bound to the rest of the solid, a dot a dangling bond, and (g) one molecule or atom in the gas.", "surface": "amorphous HfO₂ with 6.7 OH per nm².", "molecules": ["HBr, hydrogen bromide"], "series": [{"series": "A molecule parts over two of the surface's atoms (the proton's relay: none; the surface: amorphous HfO₂ with 6.7 OH per nm²; the atoms to which its halves are drawn: Hf and O)", "what_changes": "the etchant", "here": "HBr"}, {"series": "A molecule parts over two of the surface's atoms (the etchant: HBr; the proton's relay: none; the atoms to which its halves are drawn: a cation and O)", "what_changes": "the surface and its site", "here": "amorphous HfO₂ with 6.7 OH per nm²; Hf and O"}], "method": {"slab": "The slab was cut from a glass that the learned potential PET-MAD-S 1.6 quenched from the melt, and that r²SCAN+rVV10 relaxed to zero stress. Its lower part is held, and carries three split water molecules. That potential placed the water, and annealed the slab, and r²SCAN+rVV10 then chose among several forms. For this record DFT relaxed all but the 49 held atoms of the slab's 105 (Hf₂₈H₁₄O₆₃), in a periodic cell of 11.05 by 10.82 Å at 92° (1.19 nm²) that is 27.5 Å high.", "dft": "Plane-wave PAW DFT, with a cutoff of 540 eV (around which the plane waves fade out), the Γ point alone, Gaussian smearing of 0.01 eV and a dipole correction. Each gas is one molecule in a box, at the same cutoff. Structures were converged on r²SCAN+rVV10's own forces, to 0.03 eV/Å unless a doubt says otherwise, by our optimiser, in which a learned potential only chooses the next point. Each energy is then a single point with a search for lower electronic states, magnetic ones included. The values in HSE06-D3(BJ), rev-vdW-DF2, RPBE and ωB97M-V are such single points on r²SCAN+rVV10's structures, and not those methods' own minima or saddles. RPBE has no dispersion term, so can put a state that dispersion binds, as it does a large adsorbed molecule, far too high.", "search": "Paths were searched with the potential PET-MAD (PET-MAD-S 1.6, learned from r²SCAN without spin), with D3(BJ) added. From 10 choices of reacting atoms it relaxed 198 poses with the bonds half made, tried to climb from 36 of them to saddles, and drove the bonds from 16 other starts, and found 17 paths, repeats included. The choices were of these sorts: over two bonded atoms; over two atoms that aren't bonded. One of the lowest paths was then tried in DFT. A lower path, or another reaction altogether, may exist. Any barrier between the gas and the path's start wasn't searched for in DFT. Beside those counts, a second search from 40 new starts, with another learned potential, offered DFT two further paths.", "zero_point_terms": "They are harmonic, from the vibrations of 12 atoms at and around the reacting bonds, with all the others held.", "warnings": "The optimiser's points go through the program's interface for dynamics, which can warn of a trajectory's energy whenever the search jumps to an unrelated structure. A real change of electronic state at a given structure shows against its single point, and is then listed as a doubt."}, "known_errors": ["This sort of step hasn't been checked against measurements. Where 17 saddles from the same search were set against experiments, mostly for small molecules on silicon and metals, r²SCAN+rVV10's energy from the gas was off by 0.38 eV on average (70% of their mean size), and too low in 16.", "In a random 44 steps with a whole barrier, a harder search from another seed moved that by a mean 0.04 eV (3%), and lowered no highest saddle by over 0.05 eV, but in two it found only a barrier 0.3 or 0.5 eV (5 or 48%) higher. Of eight with a partial or stray path, it lowered one by 1.05 eV (75% of those barriers' mean). Of 11 with no barrier, it gave a saddle in one. ", "Energies are electronic ones, extrapolated to no smearing, with no zero-point, thermal or entropy terms and no spin–orbit coupling. They hold for this slab and coverage, and the slab's size wasn't varied for this case."], "doubts": ["This is one patch of 1.2 nm² of one glass, whose sites differ from each other and from other patches'."], "reacting_bonds": {"mechanism_searched": "The molecule's Br is drawn towards Hf, but may end elsewhere. Its H is drawn towards O, but may end elsewhere.", "site_and_mechanism": "over two bonded atoms", "bonds_to_break": ["Br106–H107"], "pairs_that_the_search_drew_together": ["Hf84–Br106", "O83–H107"]}, "outcome": "No barrier was found along this path. DFT followed it downhill to the reacted state. It starts 0.16 eV below the reactants apart, with the gas's nearest atom 2.9 Å from one of the surface's. The gas can also stay whole, as the adsorbed complex, and the barrier from that is unknown.", "values": [{"quantity": "barrier from the path's start to its end", "definition": "No saddle was found, in r²SCAN+rVV10. The other methods didn't test that.", "eV": {"r²SCAN+rVV10": 0.0}}, {"quantity": "adsorption energy", "definition": "The energy of the adsorbed complex less that of the reactants apart. It's negative where the gas binds, before it reacts. Only places near the reacting sites were searched.", "eV": {"HSE06-D3(BJ)": -0.47, "rev-vdW-DF2": -0.35, "RPBE": 0.02, "ωB97M-V": -0.33}, "zero_point_term_to_add_eV": {"r²SCAN+rVV10": 0.04}}, {"quantity": "reaction energy", "definition": "The energy of the path's end less that of the reactants apart. It's negative where the step releases energy. The product is the minimum in which this path ends, and may not be the lowest.", "eV": {"r²SCAN+rVV10": -1.29, "HSE06-D3(BJ)": -1.41, "rev-vdW-DF2": -1.15, "RPBE": -0.77, "ωB97M-V": -1.2}, "agreement": "The slab's 4 methods with dispersion agree on the sign, and span 0.26 eV, or 20% of r²SCAN+rVV10's value. RPBE, without dispersion, has the same sign as r²SCAN+rVV10.", "zero_point_term_to_add_eV": {"r²SCAN+rVV10": 0.14}}], "notes": ["A separate search over sites and conformers found no product of this equation alone that lies more than 0.05 eV below this path's."], "states": {"about": "All of these are r²SCAN+rVV10's, unless a key names another method. An atom's number is its place in the cell, and a bonded neighbour is any atom within about 1.3 times the sum of the covalent radii, which at a saddle can be a mere contact. Energies count from the surface before the step, with any arriving gas far away. Stiff vibrations are the harmonic ones above 1300 cm⁻¹, of the atoms around the reacting bonds alone. A slab's gap and edges are those of the whole thin slab at its k-points, surface states and underside included, so they aren't the material's own. Where a molecule has no bound empty level, its LUMO is a state of its box. The dipole is the whole cell's, and is positive where its positive end is on top.", "in_order": [{"state": "the surface before the step", "is": "a minimum", "stiff_vibrations_per_cm": [3845], "bonded_neighbours_Å": {"O83": "Hf84 2.10, Hf69 2.18, Hf64 2.22", "Hf84": "O68 2.04, O81 2.08, O94 2.10, O83 2.10, O54 2.12, O78 2.16"}, "bader_charges_e": {"O83": -1.36, "Hf84": 2.73}, "gap_eV": {"r²SCAN+rVV10": 4.29, "HSE06-D3(BJ)": 5.31}, "band_edges_from_the_vacuum_eV": {"r²SCAN+rVV10": {"highest_filled": -5.69, "lowest_empty": -1.4}, "HSE06-D3(BJ)": {"highest_filled": -6.39, "lowest_empty": -1.07}}, "dipole_e_Å": 0.45}, {"state": "the arriving gas", "is": "a molecule of HBr", "lengths_Å": {"Br106–H107": 1.42}, "stiff_vibrations_per_cm": [2637], "bonded_neighbours_Å": {"Br106": "H107 1.42", "H107": "Br106 1.42"}, "bader_charges_e": {"Br106": -0.13, "H107": 0.13}, "homo_lumo_gap_eV": {"r²SCAN+rVV10": 6.8, "HSE06-D3(BJ)": 7.31}}, {"state": "the adsorbed complex", "is": "a minimum off the path, the lowest that was found with the gas whole, which may lie at another site", "lengths_Å": {"Br106–H107": 1.49, "H107–O80": 1.61, "H107–Hf62": 3.08}, "stiff_vibrations_per_cm": [1776, 3858], "bonded_neighbours_Å": {"Hf62": "O42 1.98, O78 1.99, O61 2.01, O53 2.14, O80 2.17, O54 2.19", "O80": "Hf71 2.10, Hf69 2.12, Hf62 2.17", "Br106": "H107 1.49", "H107": "Br106 1.49"}, "bader_charges_e": {"Hf62": 2.65, "O80": -1.35, "Br106": -0.37, "H107": 0.3, "sum over the atoms from the gas": -0.07}, "gap_eV": {"r²SCAN+rVV10": 4.32, "HSE06-D3(BJ)": 5.4}, "dipole_e_Å": 0.2}, {"state": "the path's start", "is": "no minimum, but the point from which DFT's free relaxation began, as the potential's search placed it", "energy_eV": -0.16, "lengths_Å": {"Br106–H107": 1.42, "Hf84–Br106": 5.2, "O83–H107": 3.98}}, {"state": "the path's end", "is": "a minimum", "energy_eV": -1.29, "lengths_Å": {"Br106–H107": 2.12, "Hf84–Br106": 4.18, "O83–H107": 1.01}, "stiff_vibrations_per_cm": [2911, 3360], "bonded_neighbours_Å": {"O83": "H107 1.01, Hf84 2.28, Hf69 2.29, Hf64 2.39", "Hf84": "O81 1.99, O94 2.05, O68 2.05, O78 2.13, O54 2.16, O83 2.28", "Br106": "none", "H107": "O83 1.01"}, "bader_charges_e": {"O83": -1.37, "Hf84": 2.71, "Br106": -0.73, "H107": 0.6, "sum over the atoms from the gas": -0.13}, "gap_eV": {"r²SCAN+rVV10": 3.66, "HSE06-D3(BJ)": 4.54}, "dipole_e_Å": -0.4}]}, "structures": {"about": "Positions in Å of the reacting groups and the atoms that hold them, with the vacuum along +z. The minima and saddles are r²SCAN+rVV10's. The slab is periodic in its plane, so two bonded atoms may be printed a cell apart.", "the path's start": "O54 0.39 6.87 13.92; Hf64 2.25 10.08 14.76; O68 3.01 8.11 14.24; Hf69 -0.89 8.59 14.75; O78 0.74 5.05 15.82; O81 3.20 5.20 15.02; O83 0.99 8.62 15.87; Hf84 1.93 6.80 15.38; O94 2.95 6.46 17.17; Br106 1.98 8.11 20.40; H107 0.72 8.41 19.83", "the path's end": "O54 0.38 6.90 13.94; Hf64 2.31 10.15 14.72; O68 2.99 8.14 14.24; Hf69 -0.96 8.58 14.71; O78 0.77 5.04 15.79; O81 3.25 5.17 14.96; O83 0.97 8.61 15.95; Hf84 2.02 6.69 15.32; O94 2.99 6.46 17.11; Br106 1.85 8.87 18.89; H107 1.03 8.76 16.94"}, "run_times": ["search for the step's paths with the learned potential PET-MAD and D3(BJ) (107 atoms): 2,607 s on 16 vCPUs (Intel Xeon).", "starts for a second search with the learned potential PET-MAD and D3(BJ) (107 atoms): 326 s on 8 vCPUs (AMD EPYC).", "searches for saddles and their ends with a learned potential, and not DFT (107 atoms): 26 s on one shared H100.", "single points on a second search's paths with the learned potential PET-MAD and D3(BJ) (107 atoms): 98 s on 4 vCPUs (AMD EPYC).", "r²SCAN+rVV10 relaxation, with the learned potential PET-MAD choosing the steps, 6 runs (105 to 107 atoms): 40 to 194 s each on 16 vCPUs (AMD EPYC, Intel Xeon).", "r²SCAN+rVV10 single point, with a search for lower electronic states, 8 runs (105 to 107 atoms): 77 to 320 s each on 16 vCPUs (AMD EPYC, Intel Xeon).", "r²SCAN+rVV10 relaxation of a molecule in the DFT code, with the learned potential PET-MAD choosing the steps (2 atoms): 13 s on 8 vCPUs (AMD EPYC).", "r²SCAN+rVV10 single point of a molecule in the DFT code, with a search for lower electronic states (2 atoms): 16 s on 8 vCPUs (AMD EPYC).", "r²SCAN+rVV10 search for saddles and their ends in the DFT code, with the learned potential PET-MAD choosing the steps (107 atoms): 275 s on 16 vCPUs (AMD EPYC).", "search for the lowest product with the learned potential PET-MAD and D3(BJ) (107 atoms): 678 s on 16 vCPUs (AMD EPYC).", "rev-vdW-DF2 single point of a molecule in the DFT code, with a search for lower electronic states (2 atoms): 11 s on 8 vCPUs (AMD EPYC).", "RPBE single point of a molecule in the DFT code, with a search for lower electronic states (2 atoms): 6 s on 8 vCPUs (AMD EPYC).", "HSE06-D3(BJ) single point of a molecule in the DFT code, with a search for lower electronic states (2 atoms): 13 s on 8 vCPUs (AMD EPYC).", "ωB97M-V single point of a molecule in the DFT code, with a search for lower electronic states (2 atoms): 33 s on 8 vCPUs (AMD EPYC).", "rev-vdW-DF2 single point, with a search for lower electronic states (105 atoms): 41 s on 16 vCPUs (AMD EPYC).", "RPBE single point, with a search for lower electronic states (105 atoms): 31 s on 16 vCPUs (AMD EPYC).", "HSE06-D3(BJ) single point, with a search for lower electronic states (105 atoms): 18 s on one H200.", "ωB97M-V single point, with a search for lower electronic states (105 atoms): 37 s on one H200.", "rev-vdW-DF2 single points on 2 structures in the DFT code, with a search for lower electronic states (107 atoms): 122 s on 16 vCPUs (AMD EPYC).", "RPBE single points on 2 structures in the DFT code, with a search for lower electronic states (107 atoms): 98 s on 16 vCPUs (AMD EPYC).", "HSE06-D3(BJ) single points on 2 structures in the DFT code, with a search for lower electronic states (107 atoms): 39 s on one H200.", "ωB97M-V single points on 2 structures in the DFT code, with a search for lower electronic states (107 atoms): 82 s on one H200.", "r²SCAN+rVV10 force constants by finite differences in the DFT code, 3 runs (105 to 107 atoms): 672 to 924 s each on 16 vCPUs (AMD EPYC).", "r²SCAN+rVV10 force constants by finite differences in the DFT code (2 atoms): 20 s on 8 vCPUs (AMD EPYC)."]}